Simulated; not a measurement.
{"formula": "WCr2Ga", "space_group": "P4/mmm", "property": "orbital make-up of the electronic states", "method": {"name": "r²SCAN, with Löwdin's projections of the states", "program": "our DFT code", "known_error": "In our tests on 61 crystals, our DFT code and VASP agreed within 0.05 eV on a centre and 1 point on a share nine times in ten, but another choice of orbitals often changes a share by 10 to 60% of itself, and typically moves a centre by 0.1 eV, or by 0.3 for an early metal's d and 0.7 for a metal's p."}, "notes": ["Our DFT code projects the states on free atoms' orbitals, made orthogonal by Löwdin's method, and our own script averages over energy, so counts and shares are approximate.", "A shell's centre is the mean energy of the middle 80% of its filled states, over all its element's atoms, and its marks are the means around their 10% and 90% points. Its count includes its share of the bonds, so a formally empty shell has one too.", "Energies are from the Fermi level, and states are counted down to −17 eV. A shell may have gaps between its marks, so its centre is a mean and needn't be a level. Weight in a distant band can pull a mark far out, and the centre too.", "Densities of states are of both spins, and are converged to about 5%, except beside narrow peaks and in dips. Those at the Fermi level are averaged over about 0.1 eV, so beside a steep edge they take in its tail.", "The rest of the states lies in shells that aren't named, such as most elements' outer s, or in no orbital, as between the atoms. Most metals' empty p shells aren't projected on, so their neighbours' counts and shares take in part of that weight.", "These states are calculated without spin–orbit coupling, which would split W 5d.", "The remaining notes are on the crystal's structure and ground state.", "r²SCAN puts the magnetic metals Cr, Fe and Co too low in energy beside many of their compounds, so one that has been made can seem unstable, most of all where that element is among its competing phases.", "The magnetic orders were compared without spin–orbit coupling, which is strong on W, and can change which is lowest.", "r²SCAN can give a metal moments that are too large, or that the real one lacks, and can choose the wrong order."], "caution": "The crystal's structure or ground state is in some doubt; see the notes after the results.", "values": {"filled_shells": {"W 5d": {"electrons_per_atom": 4.9, "centre_eV": -3.13, "lower_mark_eV": -4.9, "upper_mark_eV": -1.4}, "Cr 3d": {"electrons_per_atom": 5.2, "centre_eV": -2.32, "lower_mark_eV": -4.6, "upper_mark_eV": -0.9}, "Ga 4s": {"electrons_per_atom": 1.1, "centre_eV": -7.61, "lower_mark_eV": -9.9, "upper_mark_eV": -3.9}, "Ga 4p": {"electrons_per_atom": 2.4, "centre_eV": -3.79, "lower_mark_eV": -7.6, "upper_mark_eV": -1.3}}, "states_at_the_fermi_level_per_eV_per_atom": 0.18, "mean_states_per_eV_per_atom_in_ranges_from_the_fermi_level": {"−1.5 to 0 eV": 0.75, "−0.3 to 0 eV": 0.22, "0 to 0.3 eV": 0.23, "0 to 1.5 eV": 0.99}, "shares_at_the_fermi_level_percent": {"Cr 3d": 79, "W 5d": 9, "Ga 4p": 5, "the rest": 7}, "states_at_the_fermi_level_per_eV_per_atom_of_its_element": {"W 5d": 0.063, "Cr 3d": 0.29, "Ga 4s": 0.002, "Ga 4p": 0.036}}, "structure": {"cell": {"a": 3.072, "c": 5.823}, "sites": [["W", "1a", 0, 0, 0], ["Cr", "2h", 0.5, 0.5, 0.2459], ["Ga", "1b", 0, 0, 0.5]], "relaxed_in": "r²SCAN", "starting_structure": "a calculated one from the Alexandria database"}, "ground_state": {"method": "r²SCAN", "program": "our DFT code", "energy_above_hull_meV_per_atom": 121, "magnetic_order": "ferrimagnetic"}, "notes_on_the_results": {"notes": ["Within 1.5 eV of the Fermi level the density of states, per eV and atom and averaged over about 0.1 eV, is highest (1.68) at −1.30 eV. Within 1.5 eV of the Fermi level it is lowest (0.17) at −0.05 eV.", "The remaining notes are on the crystal's structure and ground state.", "Another structure of this formula, one built by analogy in space group Fm-3m, lies 14 meV per atom below the crystal."]}, "run_times": {"this_property": ["Our DFT code, r²SCAN single point with density of states (4 atoms, 864 k-points, 4,851-point k-mesh for the density of states, spin-polarised): 45 s on 4 vCPUs (AMD EPYC)."]}}